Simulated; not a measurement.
{"formula": "Zr2Ti4C3As3", "space_group": "C2/c", "property": "relaxed structure and formation energy", "method": {"name": "r²SCAN", "program": "dft", "known_error": "On compounds other than oxides and halides in our tests, it missed measured formation enthalpies by 0.06 eV per atom and volumes by 1.6% on average. Its competing phases and elements may have used any of our builds. Put on one zero, their energies agreed within 0.13 meV per atom in nine of ten, but about one magnetic run in fifty ended in another state."}, "notes": ["A learned potential took the relaxation's first steps, and DFT finished it. No distortion of lower symmetry was looked for, except any that an order of spins or orbitals brings, so the crystal may be unstable against one.", "The hull is built from a list of measured and predicted phases of these elements, in the same method. Most of those were relaxed by a learned potential and then loosely by DFT, which in a few left the potential's cell as it was.", "In our tests the cohesive energies of 22 transition metals missed by 0.4 eV per atom on average, and a compound carries its elements' errors in proportion.", "The states at the Fermi level are averaged over about 0.1 eV.", "A label such as Ti1 counts that element's sites, in the structure's order.", "Our list of phases has no other structure of this formula, so none was compared."], "values": {"formation_energy_eV_per_atom": -1.016, "energy_above_hull_meV_per_atom": 97, "cohesive_energy_eV_per_atom": 6.15, "band_gap_eV": 0.0, "states_at_fermi_level_per_eV_per_atom": 0.7, "unenhanced_sommerfeld_coefficient_mJ_per_K2_per_mol_of_atoms": 1.65, "density_g_per_cm3": 6.12, "volume_Å3_per_atom": 14.35, "magnetic_order": "none", "dimensions_of_bonding": 3, "is_polar": false, "nearest_neighbours_Å": {"Ti–C": 2.16, "Zr–C": 2.29, "Ti–As": 2.65}, "neighbours": {"Zr": "3 C (1 at 2.29, 1 at 2.32 and 1 at 2.33 Å), 3 As (2 at 2.71 and 1 at 2.72 Å), 8 Ti (2 at 3.06 and 6 at 3.30 Å) and 2 Zr at 3.15 and 3.59 Å [ZrC₃As₃ octahedron, angles 81 to 95°]", "Ti1 and Ti2": "3 C at 2.16 to 2.22 Å, 3 As at 2.65 to 2.66 Å, 5 Ti at 2.96 to 3.30 Å and 4 Zr at 3.06 to 3.30 Å [TiC₃As₃ octahedron, angles 74 to 97°]", "C1 and C2": "4 Ti at 2.16 to 2.22 Å and 2 Zr at 2.29 to 2.33 Å", "As1 and As2": "4 Ti at 2.65 to 2.66 Å and 2 Zr at 2.71 to 2.72 Å"}, "lowest_mixture_of_other_formulas": [{"formula": "Ti3C2As", "space_group": "P6_3/mmc", "share_of_atoms": 0.5, "formation_energy_eV_per_atom": -1.012, "structure_is_from": "OQMD"}, {"formula": "ZrAs", "space_group": "P6_3/mmc", "share_of_atoms": 0.333, "formation_energy_eV_per_atom": -1.332, "structure_is_from": "the Materials Project"}, {"formula": "TiC", "space_group": "Fm-3m", "share_of_atoms": 0.167, "formation_energy_eV_per_atom": -0.98, "structure_is_from": "the Materials Project"}], "energy_above_that_mixture_meV_per_atom": 97}, "structure": {"cell": {"a": 9.898, "b": 5.702, "c": 12.637, "beta": 105.09}, "sites": [["Zr", "8f", 0.0486, 0.0829, 0.897], ["Ti", "8f", 0.1146, 0.4172, 0.0929], ["Ti", "8f", 0.2188, 0.417, 0.4071], ["C", "4c", 0.25, 0.25, 0], ["C", "8f", 0.0866, 0.2595, 0.5], ["As", "4e", 0, 0.5597, 0.25], ["As", "8f", 0.1787, 0.0953, 0.2506]], "relaxed_in": "r²SCAN", "before_relaxation": {"source": "a calculated one from the Open Quantum Materials Database", "space_group": "C2/c", "cell": {"a": 9.798, "b": 5.656, "c": 12.875, "beta": 104.67}, "sites": [["Zr", "8f", 0.0488, 0.0829, 0.8977], ["Ti", "8f", 0.1135, 0.416, 0.0904], ["Ti", "8f", 0.2201, 0.4174, 0.4096], ["C", "4c", 0.25, 0.25, 0], ["C", "8f", 0.0863, 0.2586, 0.5], ["As", "4e", 0, 0.5548, 0.25], ["As", "8f", 0.1812, 0.0977, 0.2503]]}}, "notes_on_the_results": {"notes": ["Through its 3 C and 3 As, Zr shares a face with 1 Zr, edges with 1 Zr and 8 Ti, and corners with 1 Zr (Zr–C–Zr 180°) and 8 Ti. Through its 3 C and 3 As, each Ti shares a face with 1 Ti, edges with 4 Zr and 5 Ti, and corners with 4 Zr and 5 Ti (Ti–C/As–Ti 144 to 180°).", "The formation energy is relative to ω-Zr (lower in r²SCAN than its usual form), ω-Ti (lower in r²SCAN than its usual form), graphite and black As (not its usual form).", "No lower state came from starting with parallel or opposed spins."]}, "run_times": {"relaxation_and_ground_state": ["The learned potential PET-MAD, first guess at the structure, which DFT may not use (24 atoms): 17 s on 4 vCPUs (Intel Xeon).", "r²SCAN single point (24 atoms, 30 k-points, spin-polarised): 48 s on 4 vCPUs (Intel Xeon).", "r²SCAN single point, 11 runs: from 8 s (24 atoms, 96 k-points, spin-polarised, light settings) to 56 s (48 atoms, 48 k-points, spin-polarised, light settings) on 16 vCPUs, summing to 5.5 min.", "r²SCAN relaxation, 2 runs (24 atoms, 5 steps): 41 s (120 k-points) and 2.1 min (288 k-points) on 16 vCPUs.", "r²SCAN single point with band energies (24 atoms, 144 k-points, bands at 219 k-points): 35 s on 16 vCPUs (Intel Xeon).", "Together these used 2.4 vCPU-hours."]}}